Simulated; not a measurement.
{"formula": "Fe6GaSi", "space_group": "P4/mmm", "property": "electric field gradients and quadrupole couplings", "method": {"name": "r²SCAN", "program": "dft", "known_error": "In our tests on 74 crystals, none a known magnet or with a U, 83 quadrupole couplings lay typically 10% from the measured ones, but small ones can be far off, and in four salts with nearly degenerate d orbitals Fe's Mössbauer splittings were mostly 1.6 to 3 times too large."}, "notes": ["The gradients are for atoms at rest. Vzz is the tensor's principal value of largest size. A coupling is the size of eQVzz/h, for the isotope's tabulated quadrupole moment Q (Stone, IAEA, INDC(NDS)-0833, 2021). A site's number counts its element's sites in the structure's order.", "The gradients are those of the magnetic state, whose order, uneven filling of the orbitals or slight distortion can give a site a gradient or an asymmetry that the structure's symmetry forbids. Where it makes a site's atoms differ, the largest is given. An NQR line leaves out the hyperfine field of that order, which would split it.", "The remaining notes are on the crystal's structure and ground state.", "r²SCAN puts the magnetic metals Cr, Fe and Co too low in energy beside many of their compounds, so one that has been made can seem unstable, most of all where that element is among its competing phases.", "r²SCAN can give a metal moments that are too large, or that the real one lacks, and can choose the wrong order."], "caution": "Some of these results are doubtful; see the notes after them.", "values": {"sites": {"Fe1": {"Vzz_1e21_V_per_m2": -5.63, "asymmetry": 0.0}, "Fe2": {"Vzz_1e21_V_per_m2": -5.86, "asymmetry": 0.0}, "Fe3": {"Vzz_1e21_V_per_m2": -5.76, "asymmetry": 0.0}, "Ga": {"Vzz_1e21_V_per_m2": 0.3, "asymmetry": 0.0, "Vzz_axis": "along c", "isotope": "69Ga", "quadrupole_coupling_size_MHz": 1.25, "highest_NQR_line_MHz": 0.624}, "Si": {"Vzz_1e21_V_per_m2": -0.13, "asymmetry": 0.0}}}, "structure": {"cell": {"a": 3.613, "c": 7.225}, "sites": [["Fe", "1a", 0, 0, 0], ["Fe", "1b", 0, 0, 0.5], ["Fe", "4i", 0, 0.5, 0.2554], ["Ga", "1c", 0.5, 0.5, 0], ["Si", "1d", 0.5, 0.5, 0.5]], "relaxed_in": "r²SCAN", "starting_structure": "a guess, made by putting other elements into another crystal's structure, and relaxing or resizing it with learned potentials"}, "ground_state": {"method": "r²SCAN", "program": "dft", "energy_above_hull_meV_per_atom": 2, "magnetic_order": "ferromagnetic"}, "notes_on_the_results": {"notes": ["By Löwdin's projections, Ga's p orbital along the axis of Vzz holds 0.96 electrons, and the two across it 0.95 each on average. These counts move charge from anions to cations, so they compare only between sites with like neighbours, and to about 0.03 electron. In our tests an imbalance of under 0.2 electron followed the gradient poorly.", "At Fe1, Fe2, Fe3 and Si, a coarser mesh of k-points may change the gradient by up to a quarter, or by 0.04 × 10²¹ V/m² where it is small.", "The remaining notes are on the crystal's structure and ground state.", "Learned potentials relaxed some other structures of this formula and put them higher, and DFT didn't calculate them, so one may still be lower."]}, "run_times": {"this_property": ["r²SCAN single point with electric field gradients, 2 runs (8 atoms, spin-polarised): 33 s (1,960 k-points) and 75 s (4,096 k-points) on 16 vCPUs (AMD EPYC).", "r²SCAN single point (8 atoms, 968 k-points, spin-polarised): 85 s on 4 vCPUs (AMD EPYC).", "Together these used 34 vCPU-minutes."]}}